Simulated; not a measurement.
{"formula": "BiSe2", "space_group": "P1", "property": "refractive index and optical absorption", "method": {"name": "r²SCAN+rVV10 by independent particles, moved to HSE06's gap, without excitons, local fields, phonons or spin–orbit coupling", "program": "dft", "known_error": "In our test on PbTe, whose gap spin–orbit coupling nearly closes, this method falsely made it a solar cell of 28% efficiency."}, "notes": ["Local fields would lower the index and the absorption most for light polarised perpendicular to its layers. In our tests on four layered semiconductors, that index less the one within the layers was 0.2 to 0.6 too high, so a large birefringence may be half the real one, and a small one many times too small or of the wrong sign. If p, d or f levels of Bi form a band edge, spin–orbit coupling mixes them, which can brighten a weak or forbidden transition, though not one that parity forbids.", "The onsets share the error of HSE06's gap. In our tests on 56 compounds of Tl, Pb or Bi, HSE06 without spin–orbit coupling missed the measured gap by 0.5 eV on average, and was usually too wide.", "Coordinates of k are in the reciprocal axes of the conventional cell.", "The remaining notes are on the crystal's structure and ground state.", "Without spin–orbit coupling, the gap in r²SCAN+rVV10 of a compound of Pb, Bi or Po can be far wider than the real one, as it is in PbTe and Bi₂Te₃.", "With spin–orbit coupling a gap in r²SCAN+rVV10 is usually too narrow, so it needn't be nearer the real one than the gap without."], "caution": "Some of these results are doubtful; see the notes after them.", "values": {"refractive_index_at_long_wavelengths": 3.67, "electronic_permittivity": 13.5, "refractive_index_at_589_nm": 5.02, "refractive_index_at_589_nm_by_polarisation": {"at 14° from c": 4.6, "at 43° from b": 5.18, "at 31° from a": 5.25}, "birefringence_at_long_wavelengths": 0.421, "birefringence_at_589_nm": 0.645, "abbe_number": null, "onset_of_direct_absorption_at_1_per_μm_eV": 1.65, "onset_above_band_gap_eV": 0.32, "onset_of_direct_absorption_at_10_per_μm_eV": 1.77, "direct_absorption_at_589_nm_per_μm": 23, "efficiency_of_an_ideal_solar_cell_0.5_μm_thick_by_direct_absorption_percent": 22.8}, "structure": {"cell": {"a": 4.104, "b": 5.724, "c": 8.148, "alpha": 107.3, "beta": 90.48, "gamma": 89.92}, "sites": [["Bi", "1a", 0, 0, 0], ["Bi", "1a", 0.0078, 0.274, 0.5758], ["Se", "1a", 0.0612, 0.4965, 0.9145], ["Se", "1a", 0.5008, 0.9578, 0.6961], ["Se", "1a", 0.5038, 0.0323, 0.2367], ["Se", "1a", 0.5047, 0.5655, 0.4781]], "relaxed_in": "r²SCAN+rVV10", "starting_structure": "a calculated one from the Alexandria database"}, "ground_state": {"method": "r²SCAN+rVV10", "program": "dft", "energy_above_hull_meV_per_atom": 104, "magnetic_order": "none"}, "notes_on_the_results": {"notes": ["Spin–orbit coupling takes much of HSE06's gap, so this spectrum, which lacks it, may be far from the real one.", "Every transition is moved up by 0.38 eV, which makes the least direct gap 1.61 eV, as in HSE06. The band gap in HSE06 is 1.33 eV, and without phonons nothing is absorbed between the two.", "The transition across r²SCAN+rVV10's least direct gap, at a point near k = (0, 0.22, 0.18), is weak: its Kane energy 2|p|²/m is 0.68 eV, as a mean over polarisations. The first transition at that point whose mean Kane energy is 1 eV or more lies 0.27 eV higher.", "The polarisations' onsets lie close together: their spread, from where one reaches 1 per μm to where all do, is 0.08 eV.", "Up to 9 eV, the mean ε₂, smoothed by 0.1 eV, has a peak of 21 at 3.5 eV.", "Light of 589 nm lies above the direct gap, so the index there is the real part of a complex one, which we haven't tested and which can change fast with the wavelength. The mean index doesn't rise from 656 nm to 486, where it is 4.78 and 4.53, so it has no Abbe number.", "Sunlight (AM1.5G) offers 35.2 mA/cm² above the band gap of 1.33 eV, of which a film 500 nm thick on a mirror, with no reflection at its front, absorbs 24.2 by direct transitions. With only the radiative loss of a perfect absorber with that gap, a film's efficiency would be 22.8%.", "Spin–orbit coupling, which is left out, narrows the least direct gap by 0.65 eV, and may move the onsets by as much. A solar cell's efficiency could be far from this one.", "The remaining notes are on the crystal's structure and ground state.", "Another structure of this formula, one from the Materials Project in space group C2/m, lies 88 meV per atom below the crystal."]}, "run_times": {"this_property": ["HSE06 single point with band energies (6 atoms, 96 k-points, bands at 12 k-points): 29 s on 16 vCPUs (AMD EPYC).", "r²SCAN+rVV10 single point with independent-particle optics (6 atoms, 96 k-points, 48-point k-mesh for the optics, 80 bands, k·p interpolation between the k-points): 39 s on 4 vCPUs (AMD EPYC).", "r²SCAN+rVV10 single point with independent-particle optics (6 atoms, 96 k-points, 1 k-point for the optics, 11 empty bands): 34 s on 4 vCPUs (AMD EPYC).", "Together these used 13 vCPU-minutes."]}}